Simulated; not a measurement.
{"formula": "NaP4N7", "space_group": "Pmn2_1", "property": "spin–orbit splittings at the band edges", "method": {"name": "r²SCAN with spin–orbit coupling", "program": "dft", "known_error": "In our tests on 11 semiconductors with no atom heavier than tellurium, r²SCAN's split-off energies were typically 5% under the measured ones (in Carrier and Wei, arXiv:cond-mat/0403409), while its gaps are usually too narrow, and its spin splittings have had only one test against measurement (Sakano et al., arXiv:1205.3005)."}, "notes": ["The bands, and so the gap, were made self-consistent with spin–orbit coupling, with no atom moved.", "Coordinates of k are in the reciprocal axes of the conventional cell.", "The remaining notes are on the crystal's structure and ground state.", "The gap in r²SCAN is typically 20 to 30% too narrow, by our tests."], "values": {"r²SCAN_gap_without_the_coupling_eV": 4.9, "r²SCAN_gap_with_the_coupling_eV": 4.9, "valence_top_at": "near k = (0, 0.5, 0.44)", "conduction_bottom_at": "near k = (0, 0, 0.38)", "valence_spin_splitting_meV": 0, "conduction_spin_splitting_meV": 0}, "structure": {"cell": {"a": 12.086, "b": 4.92, "c": 4.641}, "sites": [["Na", "2a", 0, 0.1475, 0], ["P", "4b", 0.1181, 0.6708, 0.4323], ["P", "4b", 0.2484, 0.8214, 0.9059], ["N", "2a", 0, 0.7571, 0.3177], ["N", "4b", 0.1336, 0.7476, 0.765], ["N", "4b", 0.1453, 0.3606, 0.3548], ["N", "4b", 0.2163, 0.8724, 0.2614]], "relaxed_in": "r²SCAN", "starting_structure": "a calculated one from the Alexandria database"}, "ground_state": {"method": "r²SCAN", "program": "dft", "energy_above_hull_meV_per_atom": 9, "magnetic_order": "none"}, "notes_on_the_results": {"notes": ["Without the coupling, neither edge is a threefold level that lies clear of the other bands, so no split-off energy is given.", "Spins at the valence edge: the band's two branches lie within 1 meV of each other. The edge lies 0.085 Å⁻¹ from the zone-boundary point k = (0, 0.5, 0.5), where time reversal makes them meet, and 16 meV higher than the band there. That is more than the splitting, so the edge has been moved by something else, and no linear coefficient describes it.", "Spins at the conduction edge: the band's two branches lie within 1 meV of each other. The edge lies 0.169 Å⁻¹ from the zone-boundary point k = (0, 0, 0.5), where time reversal makes them meet, and 270 meV lower than the band there. That is more than the splitting, so the edge has been moved by something else, and no linear coefficient describes it.", "The remaining notes are on the crystal's structure and ground state.", "The crystal lies 9 meV per atom above another structure of this formula, one from the Materials Project in space group C2/c."]}, "run_times": {"this_property": ["r²SCAN+SOC single point with band energies (24 atoms, 32 k-points, with a search for the band edges over many further k-points): 28 s on 16 vCPUs (AMD EPYC)."]}}